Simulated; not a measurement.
{"formula": "YPO4", "space_group": "I4_1/amd", "property": "relaxed structure and ground state", "method": {"name": "LAK", "program": "VASP 6.6.1", "in_general": "The crystal is relaxed with density functional theory in VASP, a plane-wave PAW code, using LAK, a meta-GGA functional, with spin. DFT starts from a learned potential's guess (PET-MAD or PET-OMat) where that lies near the starting structure, and from the starting structure too where the guess goes far. A few collinear magnetic orders are tried wherever a moment survives, and the relaxation keeps the starting symmetry unless such an order lowers it. All this is at 0 K, for perfectly ordered crystals, without zero-point energy, spin–orbit coupling, a Hubbard U or long-range dispersion forces. VASP gives the energies, forces and stresses, and our own optimiser moves the atoms and the cell, with the stress corrected for the finite cutoff."}, "values": {"volume_Å3_per_atom": 12.13, "density_g_per_cm3": 4.19, "formation_energy_eV_per_atom": -3.309, "band_gap_eV": 6.5, "least_direct_gap_eV": 6.68, "magnetic_order": "none"}, "structure": {"origin_choice": 2, "cell": {"a": 6.931, "c": 6.062}, "sites": [["Y", "4a", 0, 0.75, 0.125], ["P", "4b", 0, 0.25, 0.375], ["O", "16h", 0, 0.0761, 0.2168]], "relaxed_in": "LAK", "starting_structure": "a measured one from the Crystallography Open Database", "before_relaxation": {"space_group": "I4_1/amd", "origin_choice": 2, "cell": {"a": 6.882, "c": 6.018}, "sites": [["Y", "4a", 0, 0.75, 0.125], ["P", "4b", 0, 0.25, 0.375], ["O", "16h", 0, 0.0749, 0.2147]]}}, "measured": ["Measured at an unlisted temperature: a = 6.882 Å and c = 6.018 Å (Milligan et al., Inorganica Chimica Acta 60, 39, 1982; COD 1530427). The relaxed volume is 2.2% larger. In the measured cell, the relaxed fractional coordinates put every atom within 0.02 Å of its measured place."], "notes_on_the_results": {"notes": ["Relaxed YPO₄: space group I4_1/amd, 12 atoms in the primitive cell, 12.13 Å³ per atom, 4.19 g/cm³", "Neighbours: Y has 8 O (4 at 2.33 and 4 at 2.40 Å) [distorted YO₈ triangular dodecahedron]. P has 4 O at 1.54 Å. O has 1 P at 1.54 Å and 2 Y at 2.33 and 2.40 Å. The shortest Y–Y distance is 3.78 Å.", "Formation energy: −3.309 eV per atom, from hcp Y (space group P6_3/mmc, ferromagnetic in LAK, unlike the real metal), black P (space group Cmce; measured enthalpies usually start from red P or else from white P, which lies higher) and O₂ molecules.", "Magnetism: no moments survive from a start with parallel spins.", "Band gap (LAK): 6.50 eV, indirect, from Γ to a point near k = (0.33, 0.33, 0). The least direct gap is 6.68 eV, at a point near k = (0.14, 0.14, 0). Here k is in the reciprocal axes of the conventional cell."]}, "run_times": {"this_calculation": ["VASP, LAK single point, 2 runs (12 atoms): 2.4 min (5×5×5 k-mesh) and 2.5 min (32 k-points, spin-polarised, light settings) on 4 vCPUs (AMD EPYC).", "The learned potential PET-OMat, finite-difference Hessian to precondition DFT's relaxation (12 atoms): 11 s on 4 vCPUs (AMD EPYC).", "VASP, LAK relaxation (12 atoms, 32 k-points, 3 steps): 4.7 min on 4 vCPUs (AMD EPYC).", "VASP, LAK single point with band energies (12 atoms, 4×4×4 k-mesh, bands at 95 k-points): 11 min on 4 vCPUs (AMD EPYC).", "Together these used 82 vCPU-minutes."]}}